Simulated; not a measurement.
{"formula": "C18H12CoN2S2", "space_group": "P2_1/c", "property": "refractive index and optical absorption", "method": {"name": "r²SCAN+rVV10 by independent particles, moved to HSE06's gap, without excitons, local fields, phonons or spin–orbit coupling", "program": "dft", "known_error": "We have no test on magnets, and in our tests on 54 other crystals with direct gaps over 1.2 eV, it missed the refractive index measured below the gap by 3% on average."}, "notes": ["In a magnet one shift for all transitions is crude, and those within an ion's own shell, which colour many such crystals, are missing. Local fields would lower the index and the absorption most for light polarised perpendicular to its chains.", "HSE06 can open a false gap in a magnetic chalcogenide, pnictide or intermetallic compound of V, Cr, Fe, Co or Ni that is really a metal, or make a real gap far too wide: in one of our tests three times the measured one.", "The onsets share the error of HSE06's gap. In our tests on 44 magnetic insulators of 3d metals, HSE06 missed the measured gap, mostly an edge of absorption, by 0.7 eV on average, and was usually too wide.", "The remaining notes are on the crystal's structure and ground state.", "Without a U, the gap in r²SCAN+rVV10 of a compound with moments on an open d shell can be several times too narrow.", "r²SCAN+rVV10 can choose the wrong magnetic order, or give one to a crystal that really has none."], "caution": "The crystal's structure or ground state is in some doubt; see the notes after the results.", "values": {"refractive_index_at_long_wavelengths": 2.13, "electronic_permittivity": 4.55, "refractive_index_at_589_nm": 2.42, "refractive_index_at_589_nm_by_polarisation": {"at 4° from a": 2.18, "along b": 2.45, "nearly perpendicular to the ab plane": 2.61}, "birefringence_at_long_wavelengths": 0.376, "birefringence_at_589_nm": 0.433, "abbe_number": null, "onset_of_direct_absorption_at_1_per_μm_eV": 2.2, "onset_above_band_gap_eV": 0.16, "onset_of_direct_absorption_at_10_per_μm_eV": 2.47, "direct_absorption_at_589_nm_per_μm": 0.61, "efficiency_of_an_ideal_solar_cell_0.5_μm_thick_by_direct_absorption_percent": 18.8}, "structure": {"cell": {"a": 3.639, "b": 14.725, "c": 12.741, "beta": 92.43}, "sites": [["N", "4e", 0.0698, 0.1159, 0.0917], ["H", "4e", 0.0153, 0.1871, 0.7931], ["H", "4e", 0.1998, 0.6995, 0.514], ["H", "4e", 0.2253, 0.6685, 0.8919], ["H", "4e", 0.3257, 0.2132, 0.4279], ["H", "4e", 0.2945, 0.0505, 0.6629], ["H", "4e", 0.364, 0.5671, 0.0274], ["Co", "2a", 0, 0, 0], ["C", "4e", 0.0343, 0.2418, 0.7365], ["C", "4e", 0.081, 0.6951, 0.4346], ["C", "4e", 0.0975, 0.7313, 0.8654], ["C", "4e", 0.2019, 0.1755, 0.2671], ["C", "4e", 0.2255, 0.1058, 0.1903], ["C", "4e", 0.3487, 0.16, 0.3698], ["C", "4e", 0.4161, 0.0234, 0.2156], ["C", "4e", 0.4437, 0.5115, 0.1825], ["C", "4e", 0.4812, 0.579, 0.1058], ["S", "4e", 0.4816, 0.5559, 0.6162]], "relaxed_in": "r²SCAN+rVV10", "starting_structure": "a measured one from the Crystallography Open Database"}, "ground_state": {"method": "r²SCAN+rVV10", "program": "dft", "energy_above_hull_meV_per_atom": 190, "magnetic_order": "antiferromagnetic"}, "notes_on_the_results": {"notes": ["Every transition is moved up by 0.98 eV, which makes the least direct gap 2.05 eV, as in HSE06. That is also its band gap.", "The transition across r²SCAN+rVV10's least direct gap is forbidden or nearly so: its Kane energy 2|p|²/m is under 0.01 eV. The first transition at that point whose mean Kane energy is 1 eV or more lies 2.59 eV higher.", "Some polarisation reaches 1 per μm at 2.10 eV, and at 2.27 eV all of them do, a spread of 0.17 eV. The first polarisation lies at 14° from c and the last at 44° from a, 62° apart.", "Up to 9 eV, the mean ε₂, smoothed by 0.1 eV, has 5 peaks, of which the lowest in energy and the most prominent are 3.0 at 2.9 eV, 2.5 at 4.0 eV, 8.8 at 5.1 eV and 5.8 at 6.2 eV.", "Light of 589 nm lies above the direct gap, so the index there is the real part of a complex one, which we haven't tested and which can change fast with the wavelength. The mean index doesn't rise from 656 nm to 486, where it is 2.31 and 2.30, so it has no Abbe number.", "Sunlight (AM1.5G) offers 13.6 mA/cm² above the band gap of 2.05 eV, of which a film 500 nm thick on a mirror, with no reflection at its front, absorbs 11.7. With only the radiative loss of a perfect absorber with that gap, a film's efficiency would be 18.8%.", "The remaining notes are on the crystal's structure and ground state.", "Started from a learned potential's guess instead, DFT relaxes the crystal into another form, with space group P2_1/c and 9.58 Å³ per atom, which is 7 meV per atom lower, and which the energy above the hull doesn't count."]}, "run_times": {"this_property": ["HSE06 single point with band energies, 2 runs (140 atoms, 4 k-points, bands at 1 k-point, spin-polarised): 77 s to 1.9 min each on 32 vCPUs (AMD EPYC).", "PBEsol+U single point, 2 runs (140 atoms, 2 k-points, spin-polarised): 10 to 13 s each on 16 vCPUs (AMD EPYC).", "PBEsol+U search for the lowest filling of the orbitals (140 atoms, 2 k-points, spin-polarised, light settings): 14 min on 16 vCPUs (AMD EPYC).", "r²SCAN+rVV10 single point with independent-particle optics (140 atoms, 36 k-points, 18-point k-mesh for the optics, 598 bands, k·p interpolation between the k-points, spin-polarised): 6.4 min on 16 vCPUs (AMD EPYC).", "r²SCAN+rVV10 single point with independent-particle optics (140 atoms, 36 k-points, 1 k-point for the optics, 186 empty bands, spin-polarised): 7.5 min on 16 vCPUs (AMD EPYC).", "Together these used 9.3 vCPU-hours."]}}